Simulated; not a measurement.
{"formula": "Cd2Ge2As3P", "space_group": "C2", "property": "orbital make-up of the electronic states", "method": {"name": "r²SCAN+rVV10, with Löwdin's projections of the states", "program": "our DFT code", "known_error": "In our tests on 61 crystals, our DFT code and VASP agreed within 0.05 eV on a centre and 1 point on a share nine times in ten, but another choice of orbitals often changes a share by 10 to 60% of itself, and typically moves a centre by 0.1 eV, or by 0.3 for an early metal's d and 0.7 for a metal's p."}, "notes": ["Our DFT code projects the states on free atoms' orbitals, made orthogonal by Löwdin's method, and our own script averages over energy, so counts and shares are approximate.", "A shell's centre is the mean energy of the middle 80% of its filled states, over all its element's atoms, and its marks are the means around their 10% and 90% points. Its count includes its share of the bonds, so a formally empty shell has one too.", "In our tests against measurement (in arXiv:1505.05245 and arXiv:2007.11150), r²SCAN put the d states of Zn and Cd 1.6 to 3.2 eV too high.", "Energies are from the valence-band top, and states are counted down to −17 eV. A shell may have gaps between its marks, so its centre is a mean and needn't be a level. Weight in a distant band can pull a mark far out, and the centre too.", "The shares of the highest filled and the lowest empty state are means over any states that are degenerate with them. Those within 0.3 eV can differ, since a flatter band nearby can outweigh that state.", "The rest of the states lies in shells that aren't named, such as most elements' outer s, or in no orbital, as between the atoms. Most metals' empty p shells aren't projected on, so their neighbours' counts and shares take in part of that weight."], "caution": "Some of these results are doubtful; see the notes after them.", "values": {"filled_shells": {"Cd 4d": {"electrons_per_atom": 10.0, "centre_eV": -8.63, "lower_mark_eV": -9.0, "upper_mark_eV": -8.2}, "Ge 4s": {"electrons_per_atom": 1.3, "centre_eV": -9.75, "lower_mark_eV": -13.0, "upper_mark_eV": -5.8}, "Ge 4p": {"electrons_per_atom": 2.4, "centre_eV": null, "lower_mark_eV": null, "upper_mark_eV": -2.0}, "As 4s": {"electrons_per_atom": 1.7, "centre_eV": -10.9, "lower_mark_eV": -12.9, "upper_mark_eV": -5.2}, "As 4p": {"electrons_per_atom": 3.9, "centre_eV": -2.8, "lower_mark_eV": -6.8, "upper_mark_eV": -0.8}, "P 3p": {"electrons_per_atom": 4.0, "centre_eV": -3.13, "lower_mark_eV": -7.3, "upper_mark_eV": -0.9}}, "shares_within_0.3_eV_of_the_valence_band_top_percent": {"As 4p": 68, "P 3p": 20, "Ge 4p": 4, "Cd 4d": 3, "the rest": 5}, "shares_within_0.3_eV_of_the_conduction_band_bottom_percent": {"Ge 4s": 22, "As 4s": 21, "As 4p": 18, "P 3p": 4, "Ge 4p": 1, "the rest": 34}, "shares_of_the_highest_filled_state_percent": {"As 4p": 68, "P 3p": 22, "Cd 4d": 3, "Ge 4p": 2, "the rest": 4}, "shares_of_the_lowest_empty_state_percent": {"As 4s": 25, "Ge 4s": 24, "As 4p": 11, "P 3p": 2, "the rest": 39}}, "structure": {"cell": {"a": 12.543, "b": 5.92, "c": 5.877, "beta": 117.45}, "sites": [["Cd", "4c", 0.1205, 0, 0.8615], ["Ge", "4c", 0.1236, 0.5127, 0.3783], ["As", "2a", 0, 0.2883, 0], ["As", "4c", 0.2503, 0.2605, 0.7241], ["P", "2b", 0, 0.7231, 0.5]], "relaxed_in": "r²SCAN+rVV10", "starting_structure": "a calculated one from the Open Quantum Materials Database"}, "ground_state": {"method": "r²SCAN+rVV10", "program": "our DFT code", "energy_above_hull_meV_per_atom": 2, "magnetic_order": "none"}, "notes_on_the_results": {"notes": ["Part of Ge 4p lies far down, among the s bands, which pull its lower mark down to −11.4 eV, and can pull its centre too, which comes out at −5.09 eV, so neither is given as a value.", "At the conduction-band bottom the band is so light that few k-points lie near it, so the shares within 0.3 eV of it may be off by 10 points.", "The remaining notes are on the crystal's structure and ground state.", "In r²SCAN+rVV10, a gap as narrow as this crystal's is often half the real one, or less."]}, "run_times": {"this_property": ["Our DFT code, r²SCAN+rVV10 single point with density of states (8 atoms, 6×6×6 k-mesh, 11×11×11 k-mesh for the density of states): 42 s on 16 vCPUs (AMD EPYC)."]}}